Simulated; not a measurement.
{"property": "adsorption energy", "adsorbate": "AlH3(NMe3)", "adsorbate_name": "trihydrido(trimethylamine)aluminium", "adsorbate_formula": "C3H12AlN", "surface": "Ru(0001), with a full layer of H in fcc hollows", "series": ["Adsorption of compounds of Al on Ru(0001), with a full layer of H in fcc hollows, changing the ligands", "Adsorption of AlH3(NMe3) on Ru(0001), changing how the surface is ended"], "definition": "The energy of the slab with one adsorbate, less those of the relaxed clean slab and the free adsorbate, so that a negative one means binding. It has no zero-point, thermal or spin–orbit term.", "method": "Plane-wave PAW DFT, with a dipole correction and Gaussian smearing of 0.2 eV, extrapolated to none. r²SCAN+rVV10 relaxed the slabs at a cutoff of 570 eV with a shifted 2×2 mesh, and their energies are single points with a shifted 3×3 mesh. rev-vdW-DF2 and vdW-DF2 each relaxed the lowest structure and its references again, with no search of its own (so a looser form may be lower in it) and with the slab scaled to its own lattice, at 510 eV (570 for vdW-DF2). The free adsorbate is in a box, at Γ with 0.01 eV of smearing, relaxed from a conformer that the learned potential OrbMol chose. The DFT code's cutoffs are the middle of a smooth edge, and its single points have its search for lower electronic states. The slab's runs have no spin.", "slab": "The slab was cut from the bulk crystal, with 4 atomic layers. The lowest 2 are held at the bulk's places. Its cell has 64 Ru and 16 H, and one adsorbate on one side, which is 0.99 per nm².", "search": "The learned potential PET-MAD with D3 and another learned potential proposed poses from 240 starts and 48 further moves. DFT took a few steps in 10 trials, and went on to relax 3. The search was for the whole molecule, and didn't look for its reactions, whose products may lie much lower. Starts were put in contact, so a barrier may lie between the gas and a structure here.", "known_errors": "This sort of face wasn't checked against measurements. On others r²SCAN+rVV10 mostly bound small adsorbates too strongly, with mean errors of 23% for atoms, radicals and CO on bare metals, 31% for other molecules there and 41% on bare conducting compounds. Against the RPA on its own structures, on Cu, Ru, Mo and TiN, r²SCAN+rVV10 bound molecules more strongly by 0.42 eV on average (44%, in 38 cases), and atoms and radicals by 0.45 eV (12%, in 17). rev-vdW-DF2 did so by 21% and 13%. In 70 random cases, two searches that were at least as thorough as this one differed by over 0.05 eV in five (by up to 1.2 eV, or about 50%), and in a sixth only one of them found a minimum with the molecule whole. So a lower structure is missed in a few per cent or more. In 25 cases, 1.3 to 2 times the area moved the energy by 0.02 eV on average (1%), and 0.19 at most. On ten metallic faces two more held layers moved CO's and O's energies by 0.06 eV on average (2%), and by 0.13 at most.", "adsorption_energy_eV": {"r²SCAN+rVV10": -1.44, "rev-vdW-DF2": -1.18, "vdW-DF2": -0.24}, "agreement": "The 3 functionals agree on the sign. They span 1.20 eV, or 83% of r²SCAN+rVV10's value.", "in_r²SCAN+rVV10": {"geometry": {"about": "A bond here is a distance within 0.4 Å of the sum of two covalent radii, or 0.3 Å with H.", "binding": "2 of its H are each bonded to 1 Ru of the surface; its Al is bonded to 3 Ru of the surface. Within the slab 3 Ru–H bonds formed.", "bonds_to_the_surface": {"adsorbate H (which had bonds to 1 Al) to surface Ru (which had 3 H among its neighbours)": {"ang": [1.66, 1.66], "bond_index_ICOBI": [0.41, 0.41]}, "adsorbate Al (which had bonds to 3 H and 1 N) to surface Ru (which had 3 H among its neighbours)": {"ang": [2.59, 2.59, 2.71], "bond_index_ICOBI": [0.31, 0.31, 0.26]}}, "height_of_its_lowest_Al_over_the_outermost_Ru_ang": 2.24, "its_most_changed_bonds_free_and_adsorbed_ang": {"Al–H": [[1.601, 1.785], [1.603, 1.786], [1.602, 1.594]], "Al–N": [[2.04, 2.12]]}, "largest_move_in_the_slab_but_for_H_ang": {"Ru": 0.25}, "shortest_distance_to_its_periodic_images_ang": 6.6}, "parts_of_the_energy_eV": {"straining_the_slab": 1.55, "straining_the_adsorbate": 0.9, "joining_the_two_in_those_shapes": -3.89}, "rVV10's_term_within_the_whole_eV": -0.53, "bader_charges_e": {"net_on_the_adsorbate's_atoms": 0.66, "at_its_closest_bonds_before_and_after": {"adsorbate H (which had bonds to 1 Al)": [-0.78, -0.44], "adsorbate Al (which had bonds to 3 H and 1 N)": [2.32, 2.28], "surface Ru (which had 3 H among its neighbours)": [0.21, 0.07]}}, "dipole_of_the_free_adsorbate_debye": 5.29, "work_function_clean_and_covered_eV": [5.08, 3.31], "d_band_centre_of_the_clean_site_from_the_fermi_level_eV": {"Ru": -1.82}, "other_relaxed_structures": [{"binding": "2 of its H are each bonded to 1 Ru of the surface; its Al is bonded to 3 Ru of the surface. Within the slab 2 Ru–H bonds opened.", "closest_bonds": ["adsorbate H (which had bonds to 1 Al) to surface Ru (which had 3 H among its neighbours), 1.68 Å", "adsorbate H (which had bonds to 1 Al) to surface Ru (which had 3 H among its neighbours), 1.68 Å"], "energy_from_the_same_zero_eV": -1.38}], "structure": {"about": "In Å, from the slab's nearest atom, with z along the outward normal.", "cell_ang": [[10.788, 0.0, 0.0], [-5.394, 9.343, 0.0], [0.0, 0.0, 28.0]], "adsorbate": ["Al -1.42 -0.78 2.02", "H -2.50 -0.16 3.01", "H -1.44 -2.53 1.65", "H 0.08 0.11 1.65", "C 0.96 -2.16 3.42", "N -0.29 -1.43 3.70", "C -1.18 -2.31 4.48", "C 0.03 -0.22 4.48", "H 0.75 -3.06 2.84", "H 1.64 -1.53 2.84", "H 1.45 -2.44 4.36", "H -1.40 -3.21 3.91", "H -0.70 -2.58 5.43", "H -2.11 -1.78 4.69", "H 0.51 -0.50 5.42", "H 0.70 0.41 3.91", "H -0.90 0.32 4.68"], "nearest_atoms_of_the_slab": ["Ru 0.00 0.00 0.00", "Ru -1.39 -2.40 0.00", "H -2.82 -3.23 0.77", "H 0.00 1.65 0.77", "H 1.41 -0.84 0.75", "H 0.04 -3.21 0.75", "Ru -2.75 -0.02 -0.21", "H -2.73 1.52 0.80", "H -4.07 -0.80 0.80", "H 2.71 -3.17 0.80", "H -1.35 -5.49 0.79", "H 2.69 1.51 0.79", "H -1.31 -0.85 -1.09", "Ru -2.72 -4.74 -0.25", "Ru 1.35 2.33 -0.25", "Ru 1.38 -2.40 -0.25", "H 1.34 -5.50 0.79", "H 4.04 -0.81 0.79", "Ru 2.71 -0.03 -0.26", "Ru 0.00 -4.74 -0.26", "Ru -4.09 -2.38 -0.25", "Ru -1.38 2.33 -0.25"]}}, "as_the_other_functionals_relaxed_it": {"rev-vdW-DF2": {"lattice_longer_by_percent": 0.5, "bond_from_its_H_to_Ru_ang": 1.68}, "vdW-DF2": {"lattice_longer_by_percent": 3.6, "binding": "2 of its H are each bonded to 1 Ru of the surface; its Al is bonded to 3 Ru of the surface. Within the slab 1 Ru–H bond formed.", "bond_from_its_H_to_Ru_ang": 1.71}}, "orbital_levels_from_the_vacuum_eV": {"about": "An empty level within 1.2 eV of the vacuum is left out.", "r²SCAN+rVV10": {"free_adsorbate": {"highest_filled": -6.37}}}, "runs_below": "They are those on the slab with its adsorbate, and any that ran out of memory. The references' had like inputs, and are left out with their warnings. The first steps were stopped after six on purpose, which the DFT code can call a failure.", "run_times": ["relaxations with a learned potential, and not DFT (97 atoms): 40 s on one shared H100.", "search for poses with the learned potential PET-MAD-S 1.6.0 and D3 (97 atoms): 1,119 s on 16 vCPUs (AMD EPYC).", "r²SCAN+rVV10 first steps from several poses in the DFT code, 3 runs (97 atoms): 630 to 1,568 s each on 8 vCPUs (AMD EPYC, Intel Xeon).", "r²SCAN+rVV10 relaxation, 3 runs (97 atoms): 557 to 980 s each on 8 vCPUs (AMD EPYC).", "run in the DFT code that needed more memory: 623 s on 8 vCPUs (AMD EPYC).", "r²SCAN+rVV10 single point (97 atoms): 608 s on 16 vCPUs (AMD EPYC).", "r²SCAN+rVV10 single point (97 atoms): 582 s on 8 vCPUs (AMD EPYC).", "rev-vdW-DF2 relaxation (97 atoms): 229 s on 8 vCPUs (AMD EPYC).", "rev-vdW-DF2 single point (97 atoms): 182 s on 8 vCPUs (AMD EPYC).", "vdW-DF2 relaxation (97 atoms): 415 s on 8 vCPUs (AMD EPYC).", "vdW-DF2 single point (97 atoms): 129 s on 8 vCPUs (AMD EPYC)."]}